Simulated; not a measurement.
{"formula": "NiAl2O4", "space_group": "Imma", "property": "Bader charges", "method": {"name": "r²SCAN+U (U = 2.4 eV on Ni), with Bader's analysis of the density", "program": "our DFT code", "known_error": "In our tests on over 100 crystals, our DFT code's and VASP's mean charges of an element differed by 0.01 e in the median, and by about 0.3 e at most, in perchlorates, where our DFT code's match a calculation with all the electrons."}, "notes": ["A Bader charge is not an oxidation state: in a salt it's usually smaller, and in an alloy it also counts how the atoms share the space.", "Our own script averages the atoms' charges, and gives any maximum of the density on a bond between two like atoms of a non-metal or metalloid to those atoms.", "The remaining notes are on the crystal's structure and ground state.", "In our tests on oxides of divalent Mn or Ni, the gap in r²SCAN with a U was mostly too narrow, by up to 1.8 eV.", "r²SCAN+U can choose the wrong magnetic order, or give one to a crystal that really has none."], "caution": "The crystal's structure or ground state is in some doubt; see the notes after the results.", "values": {"mean_charges_e": {"Ni": 1.33, "Al": 2.58, "O": -1.62}, "mean_basin_volumes_Å3": {"Ni": 10.5, "Al": 3.2, "O": 12.3}}, "structure": {"cell": {"a": 5.689, "b": 5.861, "c": 7.936}, "sites": [["Ni", "4e", 0, 0.25, 0.6344], ["Al", "4a", 0, 0, 0], ["Al", "4c", 0.25, 0.25, 0.25], ["O", "8h", 0, 0.0358, 0.2382], ["O", "8i", 0.2214, 0.25, 0.0096]], "relaxed_in": "r²SCAN+U (U = 2.4 eV on Ni)", "starting_structure": "a calculated one from the Materials Project"}, "ground_state": {"method": "r²SCAN+U", "program": "our DFT code", "energy_above_hull_meV_per_atom": 60, "magnetic_order": "antiferromagnetic"}, "notes_on_the_results": {"notes": ["The remaining notes are on the crystal's structure and ground state.", "The crystal's relaxation began in space group Fd-3m with 14 atoms in the primitive cell, and didn't keep that symmetry.", "The crystal lies 60 meV per atom above another structure of this formula, one from OQMD in space group P4_122."]}, "run_times": {"this_property": ["Our DFT code, r²SCAN+U single point with Bader charges (28 atoms, 150 k-points, spin-polarised): 21 s on 16 vCPUs (AMD EPYC)."]}}